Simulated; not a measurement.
{"film": "amorphous InGaZnO₄", "defect": "one added H", "method": "Plane-wave PAW DFT in VASP 6.6.1, with the potentials In_d, Ga_d_GW, Zn, O and H, at 450 eV, in a periodic amorphous cell of about 72 metal atoms, made self-consistent at the one k-point (¼, ¼, ¼). Each run begins with a rough one in PBEsol, which in a charged cell gives a BRMIX warning, as it starts from neutral atoms. Every run is a single point at a structure that r²SCAN relaxed in our DFT code, in a cell that a learned potential had quenched. A defect's structure is a minimum from a search about one site. It needn't be the lowest there, nor its charge the stable one. The cell has one defect for about 100 O, and a uniform background cancels any charge. Its O are matched to the perfect film's by the least movement, which also names any vacant site, and a distance from the defect is from the nearest of that site and its H. r²SCAN and LAK are meta-GGAs, and HSE06 is a screened hybrid. A quadrupole coupling, as NMR sees it, is C_Q = eQV_zz/h, where V_zz is the largest principal value in size of the electric field gradient at the nucleus, with the atoms at rest and no spin. η is that tensor's asymmetry, from 0 to 1, and near 1 the sign of C_Q means little. Q is 2.85783 for ²H, −25.58 for ¹⁷O, 772 for ¹¹⁵In, 107 for ⁷¹Ga and 122 for ⁶⁷Zn, in mb (Pyykkö, Mol. Phys. 116, 1328, 2018), the last good to 8%. The cores are frozen, so their polarisation is left out. The atoms described are any H, any hydroxyl's O, the nearest metal to any H on metal and, where electrons are trapped, the nearby metal or pair of metals whose spheres gain most s electrons in r²SCAN. Beside an H, those must also match the metals that hold the electrons in our DFT code. If that leaves no O or no metal, the most changed one is added, which is that within 4 Å whose 1s level the defect moves most, up or down. In, Ga and Zn count as bonded to O within 2.65, 2.35 and 2.5 Å, and to H within 2.45, 2.2 and 2.25, and H to O within 1.3.", "film's_making": "The film is modelled by 8 cubic, periodic and stoichiometric cells of 168 atoms, with no surface and no hydrogen of their own. A learned potential cooled each from a melt, at 10 K/ps from 1,900 to 700 K, at no pressure. r²SCAN relaxed the cells to zero pressure, though a cube keeps a shear stress of about 1 GPa, and aged them: it put a vacancy (neutral, and +2) or a proton at each O, or a hydride beside each metal atom, relaxed, undid that and relaxed again, and kept any form that was over 0.04 eV lower with no O–O or metal–metal bond. A wider search can still find lower ones. A sputtered or ALD film isn't made so, and its structure may differ.", "known_errors": "Against PySCF's r²SCAN with all electrons in 11 small molecules, the gradients at In, Ga and Zn were on average 10 to 12% too small with the usual potentials, and 2 to 4% with semicore ones, which free the next s and p shells. With either they were about 4% too small at O, and 3% too large at H. In four cells of amorphous InGaZnO₄, semicore potentials raised In's by 10%, Ga's by 9% and Zn's by 4%. No value here is corrected for that. In five defects' cells with the usual potentials, a cutoff of 600 eV or four k-points moved an element's in r²SCAN by under 1% on average. No larger cell was tried, and no second code has repeated a film.", "lab_check": "Against seven measured couplings of Zn, Ga and O in crystalline oxides and hydroxides, r²SCAN's median miss was 20%, which misses our bar of 15%, LAK's 20% and HSE06's 18%. r²SCAN's were 20 to 26% too small at three Ga, 43% at the one Zn, and up to 17% too large at three O. With semicore potentials, which we tried afterwards, its median miss was 18%. We found none at In or H, or in a film.", "series": "Quadrupole couplings: added H atoms in amorphous InGaZnO₄", "cell": {"name": "cell 1, site 97", "atoms_with_no_defect": "In24 Ga24 Zn24 O96", "side_Å": 12.93, "film's_density_g/cm³": 5.84}, "charge": "−1", "hydrogen_is": "a hydroxyl", "atoms_within_4_Å_of_the_defect_or_described_below,_by_their_numbers_in_this_cell,_xyz_in_Å": "H 168: 0.00 0.00 0.00; O 104: 0.05 -0.06 -0.98; O 147: 0.62 0.40 1.62; Zn 57: 2.01 -0.60 -1.18; Ga 32: 1.06 2.09 1.26; O 165: -2.52 0.83 0.43; In 19: -2.32 0.02 -1.57; In 6: 0.20 1.88 -2.20; O 79: -2.41 -1.86 -0.44; O 97: 1.54 2.68 -0.51; O 162: 1.27 -2.37 1.70; Zn 56: -2.86 -0.94 1.31; O 142: -1.55 2.58 -1.36; Ga 28: -1.99 2.68 0.47; Zn 63: -0.08 0.15 3.41; O 105: 2.09 0.93 -2.55; In 1: 2.64 -0.71 2.12; O 129: 3.44 0.45 -0.32; O 153: -0.36 3.36 1.34; O 151: -1.23 0.60 -3.38; O 134: 2.55 -2.50 -0.94; O 125: -0.12 -2.35 -3.13", "about_this_form": ["Its H is bonded as at charge +1, and metals nearby trap the two further electrons. Except in Ga-rich films with no In, such forms nearly always lie over their site's form at +1 in HSE06, even with the Fermi level at the conduction edge.", "The film doesn't go back once this defect is undone, so its changes include a lasting rearrangement."], "nuclei": [{"nucleus": "²H of atom 168", "is": "a hydroxyl's H", "neighbours_(and_how_many_O_each_metal_has)": "nearest O at 0.986 and 1.78 Å; its O has Zn at 2.04 Å (4 O), In at 2.29 Å (6 O), In at 2.45 Å (6 O)", "C_Q_MHz": {"r²SCAN": 0.23, "LAK": 0.229, "HSE06": 0.231}, "η": {"r²SCAN": 0.04, "LAK": 0.04, "HSE06": 0.03}}, {"nucleus": "¹⁷O of atom 104", "is": "a hydroxyl's O", "neighbours_(and_how_many_O_each_metal_has)": "Zn at 2.04 Å (4 O), In at 2.29 Å (6 O), In at 2.45 Å (6 O); H at 0.986 Å", "from_the_defect_Å": 0.99, "in_the_perfect_film": "Zn at 1.94 Å (5 O), In at 2.04 Å (5 O), In at 2.17 Å (6 O)", "moved_from_there_Å": 0.43, "in_the_perfect_film_in_r²SCAN": {"C_Q_MHz": 4.59, "η": 0.3}, "C_Q_MHz": {"r²SCAN": 4.57, "LAK": -4.64, "HSE06": 4.62}, "η": {"r²SCAN": 0.92, "LAK": 0.96, "HSE06": 0.92}}, {"nucleus": "¹¹⁵In of atom 1", "is": "a metal with a share of the trapped electrons", "neighbours": "O at 2.19 and 2.36 Å; nearest metal Zn at 3.13 Å", "from_the_defect_Å": 3.46, "in_the_perfect_film": "O at 2.04, 2.06, 2.07, 2.11 and 2.32 Å; nearest metal Zn at 3.02 Å", "moved_from_there_Å": 3.42, "s_electrons_gained_in_r²SCAN": 0.36, "in_the_perfect_film_in_r²SCAN": {"C_Q_MHz": 269, "η": 0.26}, "C_Q_MHz": {"r²SCAN": -311, "LAK": -312, "HSE06": -323}, "η": {"r²SCAN": 0.71, "LAK": 0.68, "HSE06": 0.68}}], "other_atoms_within_4_Å": {"columns": "the atom (and its neighbours), its distance from the defect in Å, C_Q in MHz in the perfect film in r²SCAN, the same here in r²SCAN, LAK and HSE06, and η here in r²SCAN", "rows": ["O 147 (InGaZn) 1.78 5.08 -3.63 -3.49 -3.80 0.60", "Zn 57 (4 O, was 5 O) 2.41 18.3 27.3 27.8 27.4 0.16", "Ga 32 (4 O) 2.66 24.6 22.1 22.1 23.0 0.76", "O 165 (InGaZn2, was In2GaZn) 2.69 -3.26 -3.04 -2.89 -3.13 0.29", "In 19 (6 O) 2.80 167 151 151 160 0.82", "In 6 (6 O) 2.90 282 219 217 232 0.67", "O 79 (In2GaZn, was In3Zn) 3.08 -1.79 4.46 4.06 4.71 0.16", "O 97 (InGa2Zn) 3.14 -3.00 -2.51 -2.44 -2.60 0.64", "O 162 (In2Zn) 3.18 6.15 4.75 4.31 5.00 0.53", "Zn 56 (4 O, was 5 O) 3.29 16.5 42.5 43.4 42.7 0.21", "O 142 (In2Ga, was In3Ga) 3.30 3.44 4.14 3.87 4.32 0.29", "Ga 28 (5 O) 3.37 17.1 13.9 14.1 14.3 0.89", "Zn 63 (4 O) 3.41 -11.8 -15.2 -15.4 -16.0 0.41", "O 105 (In2GaZn) 3.43 4.84 2.28 2.18 2.38 0.65", "O 129 (Ga2Zn) 3.48 3.73 4.28 4.06 4.42 0.18", "O 153 (InGa2Zn) 3.63 2.40 2.44 2.31 2.57 0.60", "O 151 (In2GaZn) 3.65 1.75 -2.02 -1.94 -2.13 0.60", "O 134 (In2GaZn) 3.69 -3.18 -3.51 -3.46 -3.53 0.21", "O 125 (In2Zn) 3.91 5.50 5.17 4.71 5.46 0.49"]}, "run_times": ["r²SCAN ground state, with core levels and field gradients, in VASP, 2 runs (168 to 169 atoms): 577 to 1,167 s each on 16 vCPUs (AMD EPYC, Intel Xeon).", "LAK ground state, with core levels and field gradients, in VASP (169 atoms): 985 s on 16 vCPUs (AMD EPYC).", "HSE06 ground state, with core levels and field gradients, in VASP (169 atoms): 4,146 s on 16 vCPUs (AMD EPYC)."]}